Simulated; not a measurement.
{"formula": "BaInAl", "space_group": "Pnma", "property": "Bader charges", "method": {"name": "r²SCAN, with Bader's analysis of the density", "program": "our DFT code", "known_error": "In our tests on over 100 crystals, our DFT code's and VASP's mean charges of an element differed by 0.01 e in the median, and by about 0.3 e at most, in perchlorates, where our DFT code's match a calculation with all the electrons."}, "notes": ["A Bader charge is not an oxidation state: in a salt it's usually smaller, and in an alloy it also counts how the atoms share the space.", "Our own script averages the atoms' charges, and gives any maximum of the density on a bond between two like atoms of a non-metal or metalloid to those atoms.", "Electrons between the atoms, as in an electride, count as an atom's unless the density has a maximum there."], "values": {"mean_charges_e": {"Ba": 1.13, "In": -0.97, "Al": -0.16}, "mean_basin_volumes_Å3": {"Ba": 29.2, "In": 34.7, "Al": 25.8}}, "structure": {"cell": {"a": 8.532, "b": 5.113, "c": 8.217}, "sites": [["Ba", "4c", 0.0026, 0.25, 0.1942], ["In", "4c", 0.1779, 0.25, 0.5917], ["Al", "4c", 0.3259, 0.25, 0.9107]], "relaxed_in": "r²SCAN", "starting_structure": "a calculated one from the Alexandria database"}, "ground_state": {"method": "r²SCAN", "program": "our DFT code", "energy_above_hull_meV_per_atom": 13, "magnetic_order": "none"}, "run_times": {"this_property": ["Our DFT code, r²SCAN single point with Bader charges (12 atoms, 250 k-points): 11 s on 16 vCPUs (AMD EPYC)."]}}